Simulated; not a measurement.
{"title": "the first reaction of H₂O₂ near the Si–Si dimer bond of (*Si)₂(*SiH)SiH, on Si(100)-(2×1), with one H on each dimer atom (doped with As)", "sort": "an etchant's first reaction at a bond", "process": "chemical etching, by neutral molecules or atoms in a vacuum, with no ions, light or solvent", "equation": "the surface + H₂O₂(g) → H₂O (near the surface, with no covalent bond to it) + O (on a further Si44 and a further Si47), with the surface's Si35–Si47 and As37–Si44 parted", "notation": "A star marks an atom that is bound to the rest of the solid, a dot a dangling bond, and (g) one molecule or atom in the gas.", "surface": "Si(100)-(2×1), with one H on each dimer atom. As took the place of one Si atom below the surface, two bonds from the reacting atom. The cell is neutral.", "molecules": ["H₂O₂, hydrogen peroxide"], "method": {"slab": "The slab was cut from the bulk crystal, with 7 atomic layers and an H-capped back. The lowest 2 layers and their H are held. For this record DFT relaxed all but the 32 held atoms of the slab's 80 (Si₅₅AsH₂₄), in a periodic cell of 10.87 by 10.87 Å at 90° (1.18 nm²) that is 25 Å high. The cell's sides and the held atoms' places were set beforehand, with our DFT code, another plane-wave PAW code.", "dft": "Plane-wave PAW DFT in VASP 6.6.1, with a cutoff of 500 eV, a 2×2 mesh of k-points shifted from Γ by 0.5 and 0.5 of a step, Gaussian smearing of 0.01 eV and a dipole correction. Each gas is one molecule in a box, at the same cutoff. The PAW datasets are VASP's As_GW, H_GW, O_GW_new and Si, whose projectors are applied in real space on slabs. Structures were converged on r²SCAN+rVV10's own forces, to 0.03 eV/Å unless a doubt says otherwise, by our optimiser, in which a learned potential only chooses the next point. Each energy is then a single point from a fresh start, with its total moment held at a whole number. Where a closed shell on a slab had orbitals that polarise easily, or a narrow gap, a start with opposed moments was tried too, and a triplet if that won, if the gap was narrow or, in r²SCAN+rVV10, if one atom had filled and empty levels close together. A molecule with a small gap was tried at other total moments. Other methods began from r²SCAN+rVV10's moments, and on a slab kept an open shell's total. The lowest state is given, and that search can miss a lower one. The values in HSE06-D3(BJ), rev-vdW-DF2 and RPBE are such single points on r²SCAN+rVV10's structures, and not those methods' own minima or saddles. RPBE has no dispersion term, so can put a state that dispersion binds, as it does a large adsorbed molecule, far too high. Short launches in RPBE start each run, seed its spins, and print the charges of r²SCAN+rVV10's orbitals, which they then hold still. Their energies and forces, of which VASP can warn, aren't used. HSE06's exact exchange is on VASP's coarser grid (PRECFOCK = Fast), which by an estimate puts about 1% of such cases off by 0.02 to 0.05 eV, or over 10% of a small value.", "search": "Paths were searched with the potential PET-MAD (PET-MAD-S 1.6, learned from r²SCAN without spin), with D3(BJ) added. From 3 choices of reacting atoms it relaxed 112 poses with the bonds half made, tried to climb from 20 of them to saddles, and drove the bonds from 10 other starts, and found 17 paths, repeats included. The choices were of these sorts: end on; side on. 3 of the lowest paths were then tried in DFT. The record gives one that runs downhill from the gas if there is one, and otherwise the lowest, preferring those without side reactions. Each saddle has a negative curvature in DFT, and was followed down on both sides. A lower path, or another reaction altogether, may exist. Any barrier between the gas and the path's start wasn't searched for in DFT. Beside those counts, a second search from 40 new starts, with another learned potential, offered DFT no further path. Paths that begin after some other reaction were refused.", "zero_point_terms": "They are harmonic, from the vibrations of 10 atoms at and around the reacting bonds, with all the others held. DFT's are from central differences of 0.03 Å, which soften the turning of an X–H, so that a free H₂'s or HF's reads up to about 200i cm⁻¹. "}, "known_errors": ["Where 17 saddles from the same search were set against experiments, mostly for small molecules on silicon and metals, r²SCAN+rVV10's energy from the gas was off by 0.38 eV on average (70% of their mean size), and too low in 16. Against seven measured activation energies of eliminations from silanes, halodisilanes and germanes in the gas, r²SCAN+rVV10 with zero-point terms was off by 0.18 eV on average (8%), and missed our mark on the changes between like reactions (0.28 eV off, or about 100% of their mean size). On those molecules ωB97M-V (7%) and CCSD(T) (5%) met our marks. The highest step of one atom's removal didn't predict the measured activation energies of eight whole etches of Si and SiO₂, and missed our mark. Three of those, all by halogens or their atoms, had a stage for which no path to a stable product was found, and the other five were off by 0.8 eV on average (about 80%). These checks, and any counts of repeated searches, are from calculations in our DFT code, another code. The quickest 26 of 28 steps that were searched afresh in both codes had the same sort of outcome, though in one a search found only a part of the path. Their r²SCAN+rVV10 barriers and other energies differed by a mean 0.018 eV (under 2%), and by at most 0.05 eV but for two reaction energies (0.13 and 0.28 eV), whose searches probably found different products. The other 2 weren't compared.", "In a random 44 steps with a whole barrier, a harder search from another seed moved that by a mean 0.04 eV (3%), and lowered no highest saddle by over 0.05 eV, but in two it found only a barrier 0.3 or 0.5 eV (5 or 48%) higher. Of eight with a partial or stray path, it lowered one by 1.05 eV (75% of those barriers' mean). Of 11 with no barrier, it gave a saddle in one. ", "Energies are electronic ones, extrapolated to no smearing, with no zero-point, thermal or entropy terms and no spin–orbit coupling. They hold for this slab and coverage, and the slab's size wasn't varied for this case.", "Only this bond was searched, so the etchant may react more easily at another. ", "One dopant atom in so small a slab is very heavy doping (about 2% of its Si atoms), with no depletion layer. Where its carrier leaves the band for the reacting site, the k-mesh is coarse: in our DFT code a finer one lowered two such barriers on B-doped Si by 0.09 eV (6%). "], "doubts": ["This is the flat monohydride, whereas a wafer that was last cleaned in HF is rougher and richer in H.", "Some of these results are doubtful; see the notes after them."], "reacting_bonds": {"mechanism_searched": "A search for the cleavage of just this bond found no path from the whole etchant and surface. So this one asked only for one O–O bond's parting beside it, and the equation tells what followed.", "how_the_search_began": "end on", "bonds_to_break": ["O81–O82"], "pairs_that_the_search_drew_together": ["Si52–O81"]}, "outcome": "One saddle was found on the path.", "values": [{"quantity": "barrier", "definition": "The energy of the saddle less that of the path's start.", "eV": {"r²SCAN+rVV10": 0.17, "HSE06-D3(BJ)": 0.4, "rev-vdW-DF2": 0.07, "RPBE": 0.18}, "agreement": "The slab's 3 methods with dispersion span 0.33 eV, or 194% of r²SCAN+rVV10's value.", "zero_point_term_to_add_eV": {"r²SCAN+rVV10": -0.08}}, {"quantity": "saddle's energy from the gas", "definition": "The energy of the saddle less that of the reactants apart. It's negative where the saddle lies below the gas's level.", "eV": {"r²SCAN+rVV10": -0.15, "HSE06-D3(BJ)": 0.14, "rev-vdW-DF2": -0.22, "RPBE": 0.3}, "agreement": "The slab's 3 methods with dispersion disagree on the sign, and span 0.36 eV, or 240% of r²SCAN+rVV10's value. RPBE, without dispersion, has the opposite sign to r²SCAN+rVV10.", "zero_point_term_to_add_eV": {"r²SCAN+rVV10": -0.05}}, {"quantity": "reverse barrier", "definition": "The energy of the saddle less that of the path's end.", "eV": {"r²SCAN+rVV10": 3.95, "HSE06-D3(BJ)": 4.09, "rev-vdW-DF2": 3.73, "RPBE": 3.86}, "agreement": "The slab's 3 methods with dispersion span 0.36 eV, or 9% of r²SCAN+rVV10's value.", "zero_point_term_to_add_eV": {"r²SCAN+rVV10": -0.05}}, {"quantity": "largest rise", "definition": "Each method's own largest rise from one state to a later one, between the reactants and the products, among the states that it calculated. In r²SCAN+rVV10 it's from the path's start to the saddle.", "eV": {"r²SCAN+rVV10": 0.17, "HSE06-D3(BJ)": 0.4, "rev-vdW-DF2": 0.07, "RPBE": 0.3}, "agreement": "The slab's 3 methods with dispersion span 0.33 eV, or 194% of r²SCAN+rVV10's value.", "zero_point_term_to_add_eV": {"r²SCAN+rVV10": -0.08}}, {"quantity": "adsorption energy", "definition": "The energy of the path's start less that of the reactants apart. It's negative where the gas binds, before it reacts. Only places near the reacting sites were searched.", "eV": {"r²SCAN+rVV10": -0.31, "HSE06-D3(BJ)": -0.25, "rev-vdW-DF2": -0.29, "RPBE": 0.12}, "agreement": "The slab's 3 methods with dispersion agree on the sign, and span 0.06 eV, or 19% of r²SCAN+rVV10's value. RPBE, without dispersion, has the opposite sign to r²SCAN+rVV10.", "zero_point_term_to_add_eV": {"r²SCAN+rVV10": 0.03}}, {"quantity": "reaction energy", "definition": "The energy of the path's end less that of the reactants apart. It's negative where the step releases energy. The product is the minimum in which this path ends, and may not be the lowest.", "eV": {"r²SCAN+rVV10": -4.1, "HSE06-D3(BJ)": -3.94, "rev-vdW-DF2": -3.95, "RPBE": -3.56}, "agreement": "The slab's 3 methods with dispersion agree on the sign, and span 0.16 eV, or 4% of r²SCAN+rVV10's value. RPBE, without dispersion, has the same sign as r²SCAN+rVV10.", "zero_point_term_to_add_eV": {"r²SCAN+rVV10": 0.01}}], "rate_constants": {"about": "log₁₀ of rates in s⁻¹ over one saddle at one site, by harmonic transition-state theory. Each takes its method's energies, and r²SCAN+rVV10's quantum vibrations of the atoms that the zero-point terms cover, with those under 50 cm⁻¹ raised to that. The spread is that of the methods with dispersion. It isn't the whole error, since tunnelling, other paths, anharmonic motion and the other atoms' entropy are left out. None is given where a barrier is too low for the theory, or from a molecule that the method binds by under 3kT. They haven't been checked against measurements, and aren't rates of growth or etching.", "tables": [{"of": "From the gas over the saddle. It's for a free site and an ideal gas at 1 Torr, and holds while adsorbed molecules mostly desorb again. None is given where they would mostly fill the site.", "rates": [{"celsius": 25, "log10_per_second": {"r²SCAN+rVV10": null, "HSE06-D3(BJ)": 0.8, "rev-vdW-DF2": null, "RPBE": -1.7}}, {"celsius": 250, "log10_per_second": {"r²SCAN+rVV10": 4.8, "HSE06-D3(BJ)": 2.0, "rev-vdW-DF2": null, "RPBE": 0.5}}, {"celsius": 600, "log10_per_second": {"r²SCAN+rVV10": 4.5, "HSE06-D3(BJ)": 2.8, "rev-vdW-DF2": null, "RPBE": 1.9}}]}, {"of": "From the path's start over the saddle. The molecule can desorb instead, so this doesn't rank gases by how readily they react.", "rates": [{"celsius": 25, "log10_per_second": {"r²SCAN+rVV10": 10.6, "HSE06-D3(BJ)": 6.8, "rev-vdW-DF2": null, "RPBE": null}}, {"celsius": 250, "log10_per_second": {"r²SCAN+rVV10": 11.5, "HSE06-D3(BJ)": 9.3, "rev-vdW-DF2": null, "RPBE": null}}, {"celsius": 600, "log10_per_second": {"r²SCAN+rVV10": 12.0, "HSE06-D3(BJ)": 10.7, "rev-vdW-DF2": null, "RPBE": null}}]}, {"of": "Backwards from the path's end over the saddle. ", "rates": [{"celsius": 25, "log10_per_second": {"r²SCAN+rVV10": -53.1, "HSE06-D3(BJ)": -55.4, "rev-vdW-DF2": -49.4, "RPBE": -51.4}, "spread_in_decades": 6.0}, {"celsius": 250, "log10_per_second": {"r²SCAN+rVV10": -24.6, "HSE06-D3(BJ)": -25.9, "rev-vdW-DF2": -22.4, "RPBE": -23.6}, "spread_in_decades": 3.5}, {"celsius": 600, "log10_per_second": {"r²SCAN+rVV10": -9.4, "HSE06-D3(BJ)": -10.2, "rev-vdW-DF2": -8.1, "RPBE": -8.8}, "spread_in_decades": 2.1}]}]}, "notes": ["HSE06-D3(BJ)'s values, and any that build on them, are less sure for the surface before the step, the path's start and the saddle, where r²SCAN+rVV10's gap is under 0.3 eV, since exact exchange on so few k-points can open a false gap."], "states": {"about": "All of these are r²SCAN+rVV10's, unless a key names another method. An atom's number is its place in the cell, and a bonded neighbour is any atom within about 1.3 times the sum of the covalent radii, which at a saddle can be a mere contact. Energies count from the surface before the step, with any arriving gas far away. An imaginary wavenumber is from DFT's curvature along a direction that the optimiser's model gave, so its size is roughly a lower limit. Stiff vibrations are the harmonic ones above 1300 cm⁻¹, of the atoms around the reacting bonds alone. An atom's moment is that within its Voronoi cell. A slab's gap and edges are those of the whole thin slab at its k-points, surface states and underside included, so they aren't the material's own. Those points omit Γ, so they can overstate even the slab's gap, and serve only to compare states. Where a molecule has no bound empty level, its LUMO is a state of its box. The dipole is the whole cell's, and is positive where its positive end is on top. Bader's charges are left out where their basins were doubtful, and on a slab with covalent bonds between like atoms, where their signs can mislead. Hirshfeld's are on another scale, and are usually several times smaller. ", "in_order": [{"state": "the surface before the step", "is": "a minimum", "stiff_vibrations_per_cm": [2153, 2159], "bonded_neighbours_Å": {"Si52": "H76 1.49, Si43 2.34, Si44 2.35, Si49 2.40"}, "hirshfeld_charges_e": {"Si52": 0.07}, "moments_muB": {"cell": 1.0}, "gap_eV": {"r²SCAN+rVV10": 0.0, "HSE06-D3(BJ)": 0.0}, "dipole_e_Å": 0.07}, {"state": "the arriving gas", "is": "a molecule of H₂O₂", "lengths_Å": {"O81–O82": 1.45}, "stiff_vibrations_per_cm": [1326, 1430, 3721, 3733], "bonded_neighbours_Å": {"O81": "H83 0.97, O82 1.45", "O82": "H84 0.97, O81 1.45"}, "hirshfeld_charges_e": {"O81": -0.16, "O82": -0.16}, "homo_lumo_gap_eV": {"r²SCAN+rVV10": 5.91, "HSE06-D3(BJ)": 7.35}}, {"state": "the path's start", "is": "a minimum", "energy_eV": -0.31, "lengths_Å": {"O81–O82": 1.45, "Si52–O81": 3.93}, "stiff_vibrations_per_cm": [1333, 1414, 2156, 2168, 3602, 3708], "bonded_neighbours_Å": {"Si52": "H76 1.49, Si43 2.35, Si44 2.35, Si49 2.40", "O81": "H83 0.97, O82 1.45", "O82": "H84 0.97, O81 1.45"}, "hirshfeld_charges_e": {"Si52": 0.07, "O81": -0.14, "O82": -0.12}, "moments_muB": {"cell": 1.0}, "gap_eV": {"r²SCAN+rVV10": 0.0, "HSE06-D3(BJ)": 0.0}, "dipole_e_Å": 0.2}, {"state": "the saddle", "is": "a saddle", "energy_eV": -0.15, "lengths_Å": {"O81–O82": 1.6, "Si52–O81": 3.66}, "imaginary_wavenumber_per_cm": 742, "stiff_vibrations_per_cm": [2159, 2179, 3624, 3725], "bonded_neighbours_Å": {"Si52": "H76 1.49, Si43 2.34, Si44 2.35, Si49 2.39", "O81": "H83 0.97, O82 1.60", "O82": "H84 0.97, O81 1.60"}, "hirshfeld_charges_e": {"Si52": 0.07, "O81": -0.17, "O82": -0.13}, "moments_muB": {"cell": 1.0, "O81": 0.13}, "gap_eV": {"r²SCAN+rVV10": 0.0, "HSE06-D3(BJ)": 0.02}, "dipole_e_Å": 0.0}, {"state": "the path's end", "is": "a minimum", "energy_eV": -4.1, "lengths_Å": {"O81–O82": 2.83, "Si52–O81": 4.1}, "stiff_vibrations_per_cm": [1641, 2150, 2162, 3625, 3840], "bonded_neighbours_Å": {"Si52": "H76 1.49, Si43 2.36, Si44 2.38, Si49 2.41", "O81": "H83 0.96, H84 0.97", "O82": "Si47 1.71, Si44 1.72"}, "hirshfeld_charges_e": {"Si52": 0.07, "O81": -0.32, "O82": -0.29}, "moments_muB": {"cell": 1.0, "Si35": 0.53}, "gap_eV": {"r²SCAN+rVV10": 0.68, "HSE06-D3(BJ)": 0.99}, "dipole_e_Å": -0.29, "other_bonds_since_the_reactants": "Si44–O82, Si47–O82 and O81–H84 formed, and Si35–Si47, As37–Si44 and O82–H84 parted"}]}, "structures": {"about": "Positions in Å of the reacting groups and the atoms that hold them, with the vacuum along +z. The minima and saddles are r²SCAN+rVV10's. The slab is periodic in its plane, so two bonded atoms may be printed a cell apart.", "the path's start": "Si43 4.00 1.43 13.70; Si44 6.75 4.13 13.76; Si47 9.59 1.26 13.70; Si49 3.22 4.93 14.89; Si52 4.91 3.23 14.91; H76 5.28 2.88 16.31; O81 7.81 3.30 17.56; O82 8.14 2.79 16.24; H83 7.33 2.54 17.93; H84 9.10 2.65 16.34", "the saddle": "Si43 3.99 1.44 13.70; Si44 6.80 4.07 13.90; Si47 9.60 1.26 13.68; Si49 3.20 4.93 14.89; Si52 4.87 3.22 14.94; H76 5.17 2.84 16.35; O81 7.68 3.17 17.28; O82 7.93 2.85 15.74; H83 7.29 2.32 17.51; H84 8.89 2.95 15.76", "the path's end": "Si43 4.02 1.44 13.71; Si44 7.18 3.69 14.36; Si47 9.20 1.67 14.36; Si49 3.28 4.91 14.92; Si52 4.95 3.17 15.01; H76 5.04 2.72 16.43; O81 7.75 3.44 18.00; O82 8.19 2.67 15.31; H83 7.53 2.70 18.56; H84 7.99 3.05 17.14"}, "notes_on_the_results": {"doubts": ["By the path's end, Si35–Si47, As37–Si44 and O82–H84 parted too. The search didn't ask for that, and the energies include it.", "In the surface before the step, the path's start and the saddle the slab has no gap over its k-points, as where a carrier spreads through it, so its total moment is only the one that was imposed. "]}, "run_times": ["r²SCAN+rVV10 relaxation in VASP, with the learned potential PET-MAD choosing the steps (80 atoms): 327 s on 16 vCPUs (AMD EPYC).", "r²SCAN+rVV10 single point in VASP, after a rough start in RPBE, 19 runs (80 to 84 atoms): 230 to 1,013 s each on 32 vCPUs (AMD EPYC, Intel Xeon).", "search for the step's paths with the learned potential PET-MAD and D3(BJ), 2 runs (84 atoms): 1,396 to 5,543 s each on 16 vCPUs (AMD EPYC).", "starts for a second search with the learned potential PET-MAD and D3(BJ), 2 runs (84 atoms): 175 to 187 s each on 8 vCPUs (AMD EPYC).", "searches for saddles and their ends with a learned potential, and not DFT, 2 runs (84 atoms): 42 to 211 s each on one shared H100.", "r²SCAN+rVV10 relaxation in VASP, with the learned potential PET-MAD choosing the steps, 15 runs (80 to 84 atoms): 396 to 1,338 s each on 32 vCPUs (AMD EPYC, Intel Xeon).", "r²SCAN+rVV10 relaxation of a molecule in VASP, with the learned potential PET-MAD choosing the steps (4 atoms): 272 s on 8 vCPUs (AMD EPYC).", "r²SCAN+rVV10 single point of a molecule in VASP, after a rough start in RPBE (4 atoms): 99 s on 8 vCPUs (AMD EPYC).", "r²SCAN+rVV10 search for saddles and their ends in VASP, with the learned potential PET-MAD choosing the steps, 2 runs (84 atoms): 23,626 to 86,690 s each on 32 vCPUs (AMD EPYC, Intel Xeon).", "search for the lowest product with the learned potential PET-MAD and D3(BJ) (84 atoms): 235 s on 16 vCPUs (AMD EPYC).", "rev-vdW-DF2 single point of a molecule in VASP, after a rough start in RPBE (4 atoms): 37 s on 8 vCPUs (AMD EPYC).", "RPBE single point of a molecule in VASP, after a rough start in RPBE (4 atoms): 22 s on 8 vCPUs (AMD EPYC).", "HSE06-D3(BJ) single point of a molecule in VASP, after a rough start in RPBE (4 atoms): 30 s on 8 vCPUs (AMD EPYC).", "rev-vdW-DF2 single point in VASP, after a rough start in RPBE, 7 runs (80 to 84 atoms): 387 to 741 s each on 16 vCPUs (AMD EPYC, Intel Xeon).", "RPBE single point in VASP, after a rough start in RPBE, 7 runs (80 to 84 atoms): 286 to 679 s each on 16 vCPUs (AMD EPYC, Intel Xeon).", "HSE06-D3(BJ) single point in VASP, after a rough start in RPBE, 7 runs (80 to 84 atoms): 718 to 4,860 s each on 32 vCPUs (AMD EPYC, Intel Xeon).", "r²SCAN+rVV10 force constants by finite differences in VASP, 8 runs (80 to 84 atoms): 4,161 to 9,870 s each on 32 vCPUs (AMD EPYC, Intel Xeon).", "r²SCAN+rVV10 force constants by finite differences in VASP (4 atoms): 442 s on 8 vCPUs (AMD EPYC).", "search for open lines to the bond with the learned potential PET-MAD and D3(BJ) (84 atoms): 571 s on 16 vCPUs (AMD EPYC).", "r²SCAN+rVV10 search for a direct attack in VASP, with the learned potential PET-MAD choosing the steps (84 atoms): 29,112 s on 32 vCPUs (Intel Xeon).", "search for an intact product with the learned potential PET-MAD and D3(BJ) (84 atoms): 612 s on 16 vCPUs (AMD EPYC)."]}